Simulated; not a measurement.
{"material": "Si₀.₀₉₃₇₅Ge₀.₉₀₆₂₅/Si₀.₄₆₈₇₅Ge₀.₅₃₁₂₅ on Ge(110)", "family": "junctions of silicon, germanium and tin", "design": {"substrate": "Ge", "face": "110", "first": "Si0.09375Ge0.90625", "second": "Si0.46875Ge0.53125"}, "junction": "Si₀.₀₉₃₇₅Ge₀.₉₀₆₂₅/Si₀.₄₆₈₇₅Ge₀.₅₃₁₂₅ on Ge(110)", "substrate": "Ge", "face": "110", "method": "VASP. Each layer is strained to the substrate's lattice and relaxed in r²SCAN+rVV10. Its band edges are HSE06's, plus the shift that spin–orbit coupling gives the valence edge in r²SCAN. A superlattice of the two, relaxed in r²SCAN, lines them up. An alloy's conduction edge is the centre of its lowest unfolded valley. Its valence edge comes from the centre of its cell's three top levels, split again by the standard three-band formula, with its parents' calculated splitting under this strain and the cell's own strength of spin–orbit coupling.", "check_against_measurements": {"summary": "Against 19 measured junctions on (001), the barrier for holes missed by 0.10 eV on average, which passed narrowly. Most were measured by only one laboratory each, 17 have pure silicon as one side, and only three differ in tin, by up to 10%. The four barriers for electrons all join silicon to alloys with at most 35% germanium, so those in germanium-rich or tin alloys are unchecked, as are junctions of germanium with its tin alloys, the (110) face and the gaps.", "properties": {"barrier for holes": {"bar": "met", "least_change_taken_as_resolved": "0.2 eV"}, "barrier for electrons": {"bar": "missed, with only four measured junctions against the six needed, though those were 0.05 eV off on average", "least_change_taken_as_resolved": "0.2 eV"}}}, "limits": "The atoms are at rest and the interfaces abrupt. Each layer is taken as coherent and uniform, whether or not it could be grown so. This method's gaps are mostly too small, by up to about 0.3 eV in cubic III–V compounds, 0.5 in cubic II–VI ones and 0.9 in ZnO, so it can close a narrow gap that is really open. Against the centre of the top levels in cells of 256 atoms, in r²SCAN without spin–orbit coupling, an alloy's valence edge was mostly within 0.04 eV, but up to 0.12 too low in alloys of very unlike anions, whose highest, partly localised level lay up to 0.18 above it. The small cell also mixes the valleys, so the conduction edge can lie 0.3 eV above the cell's lowest level, and is then uncertain by about 0.1.", "definition": "A barrier is the step in energy that a carrier meets in passing from the first layer into the second, as the mean of the superlattice's two interfaces. For electrons it is the second layer's conduction edge less the first's, and for holes the first layer's valence edge less the second's.", "barriers_eV": {"HSE06": {"electrons": -0.084, "holes": 0.179}, "HSE06 with spin–orbit coupling": {"electrons": -0.084, "holes": 0.232}}, "alignment_as_calculated": "of type II, with electrons in the second layer and holes in the first, whose edges lie 0.67 eV apart, though its smaller barrier is near enough to zero for the method's error to change the type", "first_layer": {"material": "Si0.09375Ge0.90625", "cell": "one special quasirandom structure of 32 atoms", "unstrained_a_by_Vegards_law_A": 5.63, "mean_strain_in_plane_percent": 0.36, "strain_along_growth_axis_percent": -0.21, "mean_tensile_stress_in_plane_GPa": 0.7, "mean_bond_lengths_A": {"Ge–Ge": 2.449, "Si–Ge": 2.413, "Si–Si": 2.373}, "band_gap_eV": {"HSE06": 0.825, "HSE06 with spin–orbit coupling": 0.749}, "HSE06_valleys_above_conduction_edge_eV": {"L": [0.02, 0.0, 0.06, 0.07], "Δ": [0.18, 0.18, 0.19], "Γ": [0.26], "X": [0.32, 0.34, 0.31]}, "splitting_of_top_two_valence_bands_from_its_parents_under_this_strain_eV": 0.029, "small_cells_own_highest_level_above_the_valence_edge_eV": 0.006, "structure_before_relaxing": {"cell_A": [[7.99, 0.0, 0.0], [0.0, 11.3, 0.0], [0.0, 0.0, 7.945]], "symbols": ["Si", "Si", "Ge", "Ge", "Ge", "Ge", "Si", "Ge", "Ge", "Ge", "Ge", "Ge", "Ge", "Ge", "Ge", "Ge", "Ge", "Ge", "Ge", "Ge", "Ge", "Ge", "Ge", "Ge", "Ge", "Ge", "Ge", "Ge", "Ge", "Ge", "Ge", "Ge"], "positions_A": [[0.0, 0.0, 0.993], [0.0, 1.412, 2.979], [1.998, 2.825, 2.979], [1.998, 4.238, 0.993], [0.0, 0.0, 4.966], [0.0, 1.412, 6.952], [1.998, 2.825, 6.952], [1.998, 4.238, 4.966], [0.0, 5.65, 0.993], [0.0, 7.062, 2.979], [1.998, 8.475, 2.979], [1.998, 9.888, 0.993], [0.0, 5.65, 4.966], [0.0, 7.062, 6.952], [1.998, 8.475, 6.952], [1.998, 9.888, 4.966], [3.995, 0.0, 0.993], [3.995, 1.412, 2.979], [5.993, 2.825, 2.979], [5.993, 4.238, 0.993], [3.995, 0.0, 4.966], [3.995, 1.412, 6.952], [5.993, 2.825, 6.952], [5.993, 4.238, 4.966], [3.995, 5.65, 0.993], [3.995, 7.062, 2.979], [5.993, 8.475, 2.979], [5.993, 9.888, 0.993], [3.995, 5.65, 4.966], [3.995, 7.062, 6.952], [5.993, 8.475, 6.952], [5.993, 9.888, 4.966]]}, "structure_after_relaxing": {"cell_A": [[7.99, 0.0, 0.0], [0.0, 11.3, 0.0], [0.0, 0.0, 7.946]], "symbols": ["Si", "Si", "Ge", "Ge", "Ge", "Ge", "Si", "Ge", "Ge", "Ge", "Ge", "Ge", "Ge", "Ge", "Ge", "Ge", "Ge", "Ge", "Ge", "Ge", "Ge", "Ge", "Ge", "Ge", "Ge", "Ge", "Ge", "Ge", "Ge", "Ge", "Ge", "Ge"], "positions_A": [[0.004, 0.025, 1.015], [0.001, 1.393, 2.954], [1.967, 2.795, 2.975], [1.994, 4.211, 0.97], [0.004, 0.026, 4.944], [0.027, 1.415, 6.98], [1.993, 2.818, 6.956], [1.989, 4.205, 4.988], [0.005, 5.642, 0.989], [0.005, 7.058, 2.98], [1.993, 8.479, 2.976], [1.966, 9.918, 0.998], [0.005, 5.641, 4.97], [-0.0, 7.065, 6.952], [1.988, 8.486, 6.957], [1.992, 9.895, 4.962], [3.99, 0.004, 0.99], [3.995, 1.415, 2.979], [6.024, 2.794, 2.975], [5.997, 4.234, 0.996], [3.99, 0.004, 4.97], [3.968, 1.437, 6.953], [5.997, 2.817, 6.956], [6.002, 4.227, 4.962], [3.991, 5.636, 0.993], [3.991, 7.064, 2.975], [5.997, 8.479, 2.976], [6.023, 9.924, 0.994], [3.991, 5.635, 4.966], [3.995, 7.071, 6.957], [6.002, 8.486, 6.957], [5.997, 9.902, 4.967]]}}, "second_layer": {"material": "Si0.46875Ge0.53125", "cell": "one special quasirandom structure of 32 atoms", "unstrained_a_by_Vegards_law_A": 5.548, "mean_strain_in_plane_percent": 1.84, "strain_along_growth_axis_percent": -0.94, "mean_tensile_stress_in_plane_GPa": 3.8, "mean_bond_lengths_A": {"Ge–Ge": 2.464, "Si–Ge": 2.421, "Si–Si": 2.384}, "band_gap_eV": {"HSE06": 0.92, "HSE06 with spin–orbit coupling": 0.897}, "HSE06_valleys_above_conduction_edge_eV": {"Δ": [0.0, 0.0, 0.04], "X": [0.14, 0.13, 0.06], "L": [0.1, 0.11, 0.38, 0.39], "Γ": [0.96]}, "splitting_of_top_two_valence_bands_from_its_parents_under_this_strain_eV": 0.186, "small_cells_own_highest_level_above_the_valence_edge_eV": 0.012, "structure_before_relaxing": {"cell_A": [[7.99, 0.0, 0.0], [0.0, 11.3, 0.0], [0.0, 0.0, 7.761]], "symbols": ["Ge", "Ge", "Ge", "Ge", "Ge", "Si", "Si", "Si", "Si", "Si", "Si", "Ge", "Si", "Ge", "Si", "Si", "Ge", "Si", "Ge", "Ge", "Ge", "Ge", "Ge", "Si", "Si", "Ge", "Ge", "Ge", "Si", "Si", "Ge", "Si"], "positions_A": [[0.0, 0.0, 0.97], [0.0, 1.412, 2.91], [1.998, 2.825, 2.91], [1.998, 4.238, 0.97], [0.0, 0.0, 4.85], [0.0, 1.412, 6.791], [1.998, 2.825, 6.791], [1.998, 4.238, 4.85], [0.0, 5.65, 0.97], [0.0, 7.062, 2.91], [1.998, 8.475, 2.91], [1.998, 9.888, 0.97], [0.0, 5.65, 4.85], [0.0, 7.062, 6.791], [1.998, 8.475, 6.791], [1.998, 9.888, 4.85], [3.995, 0.0, 0.97], [3.995, 1.412, 2.91], [5.993, 2.825, 2.91], [5.993, 4.238, 0.97], [3.995, 0.0, 4.85], [3.995, 1.412, 6.791], [5.993, 2.825, 6.791], [5.993, 4.238, 4.85], [3.995, 5.65, 0.97], [3.995, 7.062, 2.91], [5.993, 8.475, 2.91], [5.993, 9.888, 0.97], [3.995, 5.65, 4.85], [3.995, 7.062, 6.791], [5.993, 8.475, 6.791], [5.993, 9.888, 4.85]]}, "structure_after_relaxing": {"cell_A": [[7.99, 0.0, 0.0], [0.0, 11.3, 0.0], [0.0, 0.0, 7.772]], "symbols": ["Ge", "Ge", "Ge", "Ge", "Ge", "Si", "Si", "Si", "Si", "Si", "Si", "Ge", "Si", "Ge", "Si", "Si", "Ge", "Si", "Ge", "Ge", "Ge", "Ge", "Ge", "Si", "Si", "Ge", "Ge", "Ge", "Si", "Si", "Ge", "Si"], "positions_A": [[0.014, 0.016, 0.936], [0.004, 1.428, 2.932], [2.029, 2.837, 2.946], [1.997, 4.268, 0.945], [0.012, -0.046, 4.892], [0.031, 1.448, 6.781], [1.968, 2.84, 6.769], [1.997, 4.266, 4.882], [0.013, 5.675, 0.996], [0.032, 7.043, 2.931], [1.969, 8.442, 2.945], [1.998, 9.841, 0.972], [0.011, 5.62, 4.834], [0.027, 7.051, 6.786], [2.026, 8.443, 6.771], [1.998, 9.839, 4.858], [3.982, 0.016, 0.997], [3.99, 1.425, 2.932], [5.96, 2.84, 2.946], [5.992, 4.305, 0.971], [3.984, -0.046, 4.831], [3.964, 1.451, 6.782], [6.025, 2.84, 6.77], [5.992, 4.298, 4.859], [3.982, 5.675, 0.94], [3.964, 7.044, 2.931], [6.025, 8.444, 2.946], [5.993, 9.895, 0.967], [3.983, 5.62, 4.891], [3.967, 7.049, 6.785], [5.961, 8.443, 6.77], [5.993, 9.888, 4.862]]}}, "superlattice_before_relaxing": {"cell_A": [[7.99, 0.0, 0.0], [0.0, 11.3, 0.0], [0.0, 0.0, 31.436]], "symbols": ["Si", "Si", "Ge", "Ge", "Ge", "Ge", "Si", "Ge", "Ge", "Ge", "Ge", "Ge", "Ge", "Ge", "Ge", "Ge", "Ge", "Ge", "Ge", "Ge", "Ge", "Ge", "Ge", "Ge", "Ge", "Ge", "Ge", "Ge", "Ge", "Ge", "Ge", "Ge", "Si", "Si", "Ge", "Ge", "Ge", "Ge", "Si", "Ge", "Ge", "Ge", "Ge", "Ge", "Ge", "Ge", "Ge", "Ge", "Ge", "Ge", "Ge", "Ge", "Ge", "Ge", "Ge", "Ge", "Ge", "Ge", "Ge", "Ge", "Ge", "Ge", "Ge", "Ge", "Ge", "Ge", "Ge", "Ge", "Ge", "Si", "Si", "Si", "Si", "Si", "Si", "Ge", "Si", "Ge", "Si", "Si", "Ge", "Si", "Ge", "Ge", "Ge", "Ge", "Ge", "Si", "Si", "Ge", "Ge", "Ge", "Si", "Si", "Ge", "Si", "Ge", "Ge", "Ge", "Ge", "Ge", "Si", "Si", "Si", "Si", "Si", "Si", "Ge", "Si", "Ge", "Si", "Si", "Ge", "Si", "Ge", "Ge", "Ge", "Ge", "Ge", "Si", "Si", "Ge", "Ge", "Ge", "Si", "Si", "Ge", "Si"], "positions_A": [[0.004, 0.025, 1.015], [0.001, 1.393, 2.954], [1.967, 2.795, 2.975], [1.994, 4.211, 0.97], [0.004, 0.026, 4.944], [0.027, 1.415, 6.98], [1.993, 2.818, 6.956], [1.989, 4.205, 4.988], [0.005, 5.642, 0.989], [0.005, 7.058, 2.98], [1.993, 8.479, 2.976], [1.966, 9.918, 0.998], [0.005, 5.641, 4.97], [7.99, 7.065, 6.952], [1.988, 8.486, 6.957], [1.992, 9.895, 4.962], [3.99, 0.004, 0.99], [3.995, 1.415, 2.979], [6.024, 2.794, 2.975], [5.997, 4.234, 0.996], [3.99, 0.004, 4.97], [3.968, 1.437, 6.953], [5.997, 2.817, 6.956], [6.002, 4.227, 4.962], [3.991, 5.636, 0.993], [3.991, 7.064, 2.975], [5.997, 8.479, 2.976], [6.023, 9.924, 0.994], [3.991, 5.635, 4.966], [3.995, 7.071, 6.957], [6.002, 8.486, 6.957], [5.997, 9.902, 4.967], [0.004, 0.025, 8.961], [0.001, 1.393, 10.9], [1.967, 2.795, 10.92], [1.994, 4.211, 8.916], [0.004, 0.026, 12.889], [0.027, 1.415, 14.925], [1.993, 2.818, 14.902], [1.989, 4.205, 12.934], [0.005, 5.642, 8.934], [0.005, 7.058, 10.925], [1.993, 8.479, 10.921], [1.966, 9.918, 8.944], [0.005, 5.641, 12.916], [7.99, 7.065, 14.898], [1.988, 8.486, 14.903], [1.992, 9.895, 12.908], [3.99, 0.004, 8.935], [3.995, 1.415, 10.925], [6.024, 2.794, 10.92], [5.997, 4.234, 8.942], [3.99, 0.004, 12.915], [3.968, 1.437, 14.899], [5.997, 2.817, 14.902], [6.002, 4.227, 12.907], [3.991, 5.636, 8.939], [3.991, 7.064, 10.921], [5.997, 8.479, 10.921], [6.023, 9.924, 8.939], [3.991, 5.635, 12.911], [3.995, 7.071, 14.902], [6.002, 8.486, 14.903], [5.997, 9.902, 12.912], [0.014, 0.016, 16.828], [0.004, 1.428, 18.823], [2.029, 2.837, 18.837], [1.997, 4.268, 16.836], [0.012, 11.254, 20.784], [0.031, 1.448, 22.673], [1.968, 2.84, 22.66], [1.997, 4.266, 20.774], [0.013, 5.675, 16.888], [0.032, 7.043, 18.823], [1.969, 8.442, 18.836], [1.998, 9.841, 16.863], [0.011, 5.62, 20.725], [0.027, 7.051, 22.677], [2.026, 8.443, 22.662], [1.998, 9.839, 20.749], [3.982, 0.016, 16.888], [3.99, 1.425, 18.824], [5.96, 2.84, 18.837], [5.992, 4.305, 16.862], [3.984, 11.254, 20.722], [3.964, 1.451, 22.673], [6.025, 2.84, 22.661], [5.992, 4.298, 20.75], [3.982, 5.675, 16.831], [3.964, 7.044, 18.822], [6.025, 8.444, 18.837], [5.993, 9.895, 16.858], [3.983, 5.62, 20.783], [3.967, 7.049, 22.676], [5.961, 8.443, 22.661], [5.993, 9.888, 20.754], [0.014, 0.016, 24.6], [0.004, 1.428, 26.596], [2.029, 2.837, 26.609], [1.997, 4.268, 24.608], [0.012, 11.254, 28.556], [0.031, 1.448, 30.445], [1.968, 2.84, 30.433], [1.997, 4.266, 28.546], [0.013, 5.675, 24.66], [0.032, 7.043, 26.595], [1.969, 8.442, 26.609], [1.998, 9.841, 24.635], [0.011, 5.62, 28.498], [0.027, 7.051, 30.449], [2.026, 8.443, 30.434], [1.998, 9.839, 28.521], [3.982, 0.016, 24.661], [3.99, 1.425, 26.596], [5.96, 2.84, 26.609], [5.992, 4.305, 24.634], [3.984, 11.254, 28.494], [3.964, 1.451, 30.445], [6.025, 2.84, 30.433], [5.992, 4.298, 28.522], [3.982, 5.675, 24.603], [3.964, 7.044, 26.595], [6.025, 8.444, 26.609], [5.993, 9.895, 24.631], [3.983, 5.62, 28.555], [3.967, 7.049, 30.449], [5.961, 8.443, 30.433], [5.993, 9.888, 28.526]]}, "superlattice_after_relaxing": {"cell_A": [[7.99, 0.0, 0.0], [0.0, 11.3, 0.0], [0.0, 0.0, 31.436]], "symbols": ["Si", "Si", "Ge", "Ge", "Ge", "Ge", "Si", "Ge", "Ge", "Ge", "Ge", "Ge", "Ge", "Ge", "Ge", "Ge", "Ge", "Ge", "Ge", "Ge", "Ge", "Ge", "Ge", "Ge", "Ge", "Ge", "Ge", "Ge", "Ge", "Ge", "Ge", "Ge", "Si", "Si", "Ge", "Ge", "Ge", "Ge", "Si", "Ge", "Ge", "Ge", "Ge", "Ge", "Ge", "Ge", "Ge", "Ge", "Ge", "Ge", "Ge", "Ge", "Ge", "Ge", "Ge", "Ge", "Ge", "Ge", "Ge", "Ge", "Ge", "Ge", "Ge", "Ge", "Ge", "Ge", "Ge", "Ge", "Ge", "Si", "Si", "Si", "Si", "Si", "Si", "Ge", "Si", "Ge", "Si", "Si", "Ge", "Si", "Ge", "Ge", "Ge", "Ge", "Ge", "Si", "Si", "Ge", "Ge", "Ge", "Si", "Si", "Ge", "Si", "Ge", "Ge", "Ge", "Ge", "Ge", "Si", "Si", "Si", "Si", "Si", "Si", "Ge", "Si", "Ge", "Si", "Si", "Ge", "Si", "Ge", "Ge", "Ge", "Ge", "Ge", "Si", "Si", "Ge", "Ge", "Ge", "Si", "Si", "Ge", "Si"], "positions_A": [[0.01, 0.04, 0.986], [0.003, 1.388, 2.938], [1.966, 2.795, 2.969], [1.99, 4.209, 0.966], [0.004, 0.031, 4.93], [0.029, 1.418, 6.965], [1.992, 2.821, 6.948], [1.989, 4.205, 4.98], [0.008, 5.651, 0.972], [0.005, 7.063, 2.967], [1.993, 8.488, 2.947], [1.965, 9.896, 0.936], [0.005, 5.644, 4.959], [7.99, 7.065, 6.947], [1.989, 8.488, 6.942], [1.992, 9.899, 4.942], [3.987, 0.002, 0.978], [3.992, 1.412, 2.969], [6.024, 2.796, 2.958], [5.997, 4.239, 0.98], [3.991, 0.009, 4.964], [3.966, 1.441, 6.949], [5.998, 2.82, 6.947], [6.002, 4.225, 4.949], [3.984, 5.653, 0.951], [3.991, 7.067, 2.951], [5.998, 8.488, 2.964], [6.026, 9.925, 0.976], [3.991, 5.637, 4.947], [3.995, 7.071, 6.943], [6.002, 8.488, 6.948], [5.998, 9.906, 4.958], [0.005, 0.027, 8.94], [0.002, 1.387, 10.874], [1.964, 2.791, 10.908], [1.994, 4.211, 8.908], [0.004, 0.033, 12.866], [0.031, 1.449, 14.875], [1.996, 2.845, 14.894], [1.99, 4.206, 12.916], [0.006, 5.645, 8.936], [0.005, 7.062, 10.933], [1.993, 8.487, 10.921], [1.965, 9.919, 8.934], [0.004, 5.643, 12.928], [7.99, 7.044, 14.938], [1.997, 8.467, 14.909], [1.991, 9.897, 12.919], [3.99, 0.005, 8.929], [3.994, 1.412, 10.922], [6.027, 2.79, 10.909], [5.997, 4.235, 8.935], [3.991, 0.01, 12.923], [3.964, 1.448, 14.908], [5.994, 2.844, 14.906], [6.001, 4.225, 12.893], [3.99, 5.639, 8.931], [3.991, 7.07, 10.916], [5.997, 8.487, 10.915], [6.025, 9.927, 8.929], [3.992, 5.631, 12.899], [3.995, 7.041, 14.908], [5.993, 8.468, 14.893], [5.998, 9.902, 12.912], [0.01, 0.002, 16.855], [0.002, 1.433, 18.835], [2.029, 2.837, 18.844], [1.999, 4.27, 16.84], [0.013, 11.251, 20.795], [0.032, 1.445, 22.687], [1.968, 2.838, 22.668], [1.996, 4.265, 20.783], [0.01, 5.666, 16.906], [0.032, 7.038, 18.836], [1.969, 8.433, 18.864], [1.998, 9.862, 16.922], [0.011, 5.618, 20.736], [0.028, 7.05, 22.683], [2.027, 8.441, 22.677], [1.998, 9.835, 20.768], [3.984, 0.019, 16.9], [3.992, 1.429, 18.834], [5.96, 2.839, 18.854], [5.992, 4.301, 16.88], [3.984, 11.25, 20.729], [3.964, 1.448, 22.68], [6.025, 2.838, 22.67], [5.993, 4.299, 20.764], [3.987, 5.658, 16.87], [3.963, 7.04, 18.845], [6.024, 8.436, 18.846], [5.991, 9.895, 16.873], [3.983, 5.617, 20.801], [3.967, 7.048, 22.689], [5.961, 8.441, 22.67], [5.993, 9.885, 20.761], [0.015, 0.017, 24.621], [0.004, 1.432, 26.621], [2.031, 2.841, 26.623], [1.996, 4.267, 24.616], [0.013, 11.246, 28.579], [0.029, 1.418, 30.494], [1.963, 2.815, 30.441], [1.995, 4.264, 28.565], [0.012, 5.672, 24.659], [0.032, 7.037, 26.589], [1.968, 8.434, 26.61], [1.998, 9.84, 24.646], [0.011, 5.617, 28.488], [0.027, 7.07, 30.41], [2.019, 8.458, 30.427], [1.998, 9.837, 28.512], [3.982, 0.015, 24.668], [3.99, 1.428, 26.601], [5.959, 2.844, 26.621], [5.993, 4.304, 24.642], [3.983, 11.248, 28.489], [3.965, 1.443, 30.438], [6.028, 2.814, 30.429], [5.993, 4.299, 28.536], [3.982, 5.671, 24.61], [3.963, 7.038, 26.599], [6.025, 8.437, 26.616], [5.994, 9.893, 24.641], [3.982, 5.624, 28.566], [3.966, 7.074, 30.442], [5.968, 8.458, 30.443], [5.993, 9.888, 28.528]]}, "run_times": ["r²SCAN+rVV10 relaxation of a strained layer in VASP, 2 runs (32 atoms): 935 to 2,085 s each on 16 vCPUs (AMD EPYC, Intel Xeon).", "r²SCAN and HSE06 levels of a strained layer in VASP, 2 runs (32 atoms): 2,110 to 5,006 s each on 16 vCPUs (AMD EPYC, Intel Xeon).", "r²SCAN levels of a strained layer, without and with spin–orbit coupling, in VASP, 2 runs (32 atoms): 827 to 1,039 s each on 16 vCPUs (AMD EPYC, Intel Xeon).", "r²SCAN relaxation of the superlattice in VASP (128 atoms): 2,346 s on 60 vCPUs (AMD EPYC)."]}